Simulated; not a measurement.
{"formula": "SrY2S4", "space_group": "Pnma", "property": "large polarons", "method": {"name": "r²SCAN, by Fröhlich's model and Feynman's solution of it, from the band masses, the Born charges and the vibrations at Γ", "program": "dft", "known_error": "In our tests on six simple semiconductors and halides, the electrons' coupling lay within 20% of the value that follows from measurements in five (listed by Devreese, arXiv:cond-mat/0004497) and was half of it in CuCl (whose measured phonon we took from memory), and holes, edges of d or f bands and compounds of Pb, Bi or Po weren't tested."}, "notes": ["Masses are in electron masses, at the polar phonons' energy from each band edge, and α is the Fröhlich coupling. The model leaves out short-range forces, which can trap a carrier whatever its α.", "The remaining notes are on the crystal's structure and ground state.", "The gap in r²SCAN is typically 20 to 30% too narrow, by our tests."], "values": {"electron_frohlich_coupling": 1.87, "electron_polaron_binding_meV": 68, "electron_polaron_mass_m_e": 0.83, "hole_frohlich_coupling": 2.53, "hole_polaron_binding_meV": 96, "hole_polaron_mass_m_e": 1.8, "mean_longitudinal_polar_phonon_meV": 36}, "structure": {"cell": {"a": 12.039, "b": 3.992, "c": 14.347}, "sites": [["Sr", "4c", 0.2419, 0.25, 0.162], ["Y", "4c", 0.0666, 0.25, 0.3894], ["Y", "4c", 0.0817, 0.25, 0.8994], ["S", "4c", 0.0866, 0.25, 0.578], ["S", "4c", 0.2933, 0.25, 0.8257], ["S", "4c", 0.3707, 0.25, 0.5275], ["S", "4c", 0.4763, 0.25, 0.2842]], "relaxed_in": "r²SCAN", "starting_structure": "a calculated one from the Materials Project"}, "ground_state": {"method": "r²SCAN", "program": "dft", "energy_above_hull_meV_per_atom": 0, "magnetic_order": "none"}, "notes_on_the_results": {"notes": ["ε∞ is 5.44 and ε₀ is 15.6, and 1/ε∞ − 1/ε₀, as a mean over directions, is 0.119. The longitudinal polar modes that screen most lie between 26 and 44 meV.", "Electrons, at Γ: the conductivity mass is 0.57, and α uses ⟨√m⟩² = 0.60. Summed over the polar modes, α is 1.87, and with a mean phonon of 35 meV the length √(ħ/2mω) is 13.3 Å. The polaron is bound by 67.8 meV, and its mass is 0.83. By direction and band, the masses run from about 0.33 to 1.1 or more, so one mass stands for them only roughly.", "Holes, at Γ: the conductivity mass is 0.92, and α uses ⟨√m⟩² = 1.2. Summed over the polar modes, α is 2.53, and with a mean phonon of 37 meV the length √(ħ/2mω) is 9.3 Å. The polaron is bound by 96.3 meV, and its mass is 1.8. With the band's anisotropy, the coupling adds to the polaron's mass, to first order, as α = 3.45 would in a round band. By direction and band, the masses run from about 0.41 to 3.8 or more, so one mass stands for them only roughly.", "Each band within 0.12 eV of an edge is calculated out to 0.4 Å⁻¹ from it, and interpolated smoothly between the calculated directions. The conductivity mass is from the carriers' mean squared speed in those bands, by Boltzmann's weights. Their kT is set to two fifths of the phonons' energy, so that a parabolic band's current would be carried at that energy.", "For the coupling and the range of masses, a band is taken as a parabola in each direction, which understates α and the polaron's mass where it flattens further out. Where it doesn't reach the phonons' energy, the parabola is fitted where it comes nearest to that, and is rough. In the coupling, a split-off band counts by its Boltzmann factor at 300 K, or is left out if it's over 0.04 eV away and flat in some direction. A polaron's mass is the conductivity mass times the factor that Feynman's whole solution gives for the ellipsoid that best fits its band."]}, "run_times": {"this_property": ["r²SCAN DFPT Γ-point phonons, permittivity and Born charges with their ground state (28 atoms, 24 k-points, further k-points of its own for the field's response): 2.8 min on 16 vCPUs (AMD EPYC).", "r²SCAN single point with band energies (28 atoms, 12 k-points, bands at 56 k-points): 29 s on 16 vCPUs (AMD EPYC).", "Together these used 53 vCPU-minutes."]}}